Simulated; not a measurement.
{"formula": "Nb6CrGa2", "space_group": "P-62m", "property": "Bader charges", "method": {"name": "r²SCAN, with Bader's analysis of the density", "program": "our DFT code", "known_error": "In our tests on over 100 crystals, our DFT code's and VASP's mean charges of an element differed by 0.01 e in the median, and by about 0.3 e at most, in perchlorates, where our DFT code's match a calculation with all the electrons."}, "notes": ["Sites are numbered by element in the order of the structure's list, and are given only where an element's atoms differ by 0.05 e or more.", "A Bader charge is not an oxidation state: in a salt it's usually smaller, and in an alloy it also counts how the atoms share the space.", "Our own script averages the atoms' charges, and gives any maximum of the density on a bond between two like atoms of a non-metal or metalloid to those atoms.", "Electrons between the atoms, as in an electride, count as an atom's unless the density has a maximum there.", "The remaining notes are on the crystal's structure and ground state.", "r²SCAN puts the magnetic metals Cr, Fe and Co too low in energy beside many of their compounds, so one that has been made can seem unstable, most of all where that element is among its competing phases."], "structure": {"cell": {"a": 7.26, "c": 3.317}, "sites": [["Nb", "3f", 0.4133, 0, 0], ["Nb", "3g", 0.7421, 0, 0.5], ["Cr", "1a", 0, 0, 0], ["Ga", "2d", "1/3", "2/3", 0.5]], "relaxed_in": "r²SCAN", "starting_structure": "a calculated one from the Alexandria database"}, "values": {"mean_charges_e": {"Nb": 0.52, "Cr": -0.83, "Ga": -1.13}, "charges_of_unlike_sites_e": {"Nb1": 0.64, "Nb2": 0.39}, "mean_basin_volumes_Å3": {"Nb": 16.7, "Cr": 15.2, "Ga": 18.0}}, "ground_state": {"method": "r²SCAN", "program": "our DFT code", "energy_above_hull_meV_per_atom": 114, "magnetic_order": "none"}, "run_times": {"this_property": ["Our DFT code, r²SCAN single point with Bader charges (9 atoms, 735 k-points): 47 s on 4 vCPUs (AMD EPYC)."]}}